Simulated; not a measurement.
{"title": "On fluorinated bixbyite Y₂O₃(111), with 3.1 F per nm², one Y atom takes 2 hfac in exchange for the surface's halide", "sort": "ligand exchange", "process": "A model of a step in thermal atomic layer etching. Materials and reagents are varied systematically, so this pair needn't be a known or workable etch.", "surface": "fluorinated bixbyite Y₂O₃(111), with 3.1 F per nm². The reacting atom is one of the top Y atoms, chosen for its bonds to F. It starts with 3 O and 3 F as neighbours, of which no F is terminal.", "notation": "Each energy is that of its equation's right side less the left, so it's negative where energy is released. What isn't in square brackets is a gas. hfac is hexafluoroacetylacetonate.", "series": [{"series": "On fluorides and fluorinated surfaces, a metal atom takes 2 hfac in exchange for the surface's halide", "what_changes": "the surface", "here": "fluorinated bixbyite Y₂O₃(111), with 3.1 F per nm²"}, {"series": "On fluorinated bixbyite Y₂O₃(111), with 3.1 F per nm², one Y atom takes 2 of an anionic ligand in exchange for the surface's halide", "what_changes": "the ligand", "here": "hfac"}, {"series": "On fluorinated bixbyite Y₂O₃(111), with 3.1 F per nm², one Y atom takes one hfac after another", "what_changes": "their number", "here": 2}], "method": {"slab": "The slab was cut from the bulk crystal, with 3 trilayers, of which the lowest is held. Some of the top layer's O were each exchanged for two F, at places that were sought with the learned potential PET-MAD and ranked in r²SCAN+rVV10. Its back has the same ending, which is held too. For this record DFT relaxed all but the 43 held atoms of the slab's 126 (Y₄₈O₆₆F₁₂), in a periodic cell of 14.97 by 14.97 Å at 120° (1.94 nm²) that is 27.5 Å high.", "dft": "Plane-wave PAW DFT in our DFT code, with a cutoff of 570 eV (around which the plane waves fade out), the Γ point alone, Gaussian smearing of 0.02 eV and a dipole correction. Each gas is one molecule in a box, at the same cutoff. Structures were converged on r²SCAN+rVV10's own forces, to 0.03 eV/Å unless a doubt says otherwise, by our optimiser, in which a learned potential only chooses the next point. Each energy is then a single point with a search for lower electronic states, magnetic ones included. The values in HSE06-D3(BJ), rev-vdW-DF2, RPBE and ωB97M-V are such single points on r²SCAN+rVV10's structures, and not those methods' own minima or saddles. RPBE has no dispersion term, so can put a state that dispersion binds, as it does a large adsorbed molecule, far too high.", "search": "Each changed surface was searched with the potential PET-MAD-S 1.6, learned from r²SCAN without spin, with D3(BJ) added, in 144 to 528 relaxations from random starts, short hot dynamics, ligands placed anew and hops of anions. Only forms in which every ligand is whole and bonded to the reacting atom, and no other metal atom has moved by over 1.6 Å, were counted. Those counts include a deeper search, from new starts and with more moves of anions, for the surface with 2 hfac on its Y atom and 2 F fewer and the surface without its Y atom and 3 F. The vacancy was also searched without the limit on moves, which found nothing over 0.1 eV below the given form. More starts were then made from these states' forms and their relatives' (with other ligands, or more or fewer, on this slab or a like one), and most were first relaxed and ranked with a second learned potential. Such a start led DFT to the given form of [the surface with 1 hfac on its Y atom and 1 F fewer] and [the surface without its Y atom and 3 F]. This record's counts and times leave out that ranking, and the starts that weren't kept. Molecules' shapes and spins were searched with the learned potential OrbMol-v2. DFT relaxed the lowest one or few of each, and its own lowest is given. A lower form may exist."}, "known_errors": ["This sort missed our check against the temperatures at which chlorosilanes and TiCl₄ begin to etch fluoride powders, which tests only an order. Over 17 cases, the energy of an atom's whole removal from one flat face in r²SCAN+rVV10 put 28 of 38 like pairs (74%) in the measured order, where the mark was 75% and chance gives 50%. Those cases rest on seven slabs, and no other ligand or sort of surface was tested.", "A search with twice the effort and another seed led DFT to a form of one of the changed surfaces over 0.1 eV lower in 11 of 46 repeated cases (by up to 1.33 eV). Those repeats were made without any deeper search. On halides, slabs with 1.5 to 2.1 times the atoms changed 12 cases' energies by 0.076 eV on average (2.1% of their mean size), and by at most 0.22. VASP, on the same structures and where it found the same total moments, changed 26 cases' energies by 0.035 eV on average (1.3% of their mean size), and by at most 0.18. A finer k-mesh changed 24 cases' energies by 0.007 eV on average (0.2% of their mean size), and by at most 0.08.", "With two or more ligands on the atom, one search alone can miss a far lower form. ", "Molecules and crystals passed our check of the changes between like cases, against measured or tabulated enthalpies, which include the vibrations that these energies lack. r²SCAN+rVV10's mean errors, with their shares of the enthalpies' mean size, were 0.17 eV (5%) for 19 sublimations of halides, 0.10 eV (9%) for 13 gaseous dimers and adducts, 0.31 eV (33%) for 9 gas reactions that each exchange two to four F for Cl (half of it from InF₃ alone) and 0.33 eV (35%) for 4 reactions that form gaseous acetylacetonates. In the first two groups its values mostly lie above the enthalpies. On r²SCAN+rVV10's structures the four shares were 4, 8, 50 and 52% in HSE06-D3(BJ); 11, 10, 39 and 46% in rev-vdW-DF2; 43, 42, 41 and 53% in RPBE; 4, 5, 35 and 24% in ωB97M-V.", "Energies are electronic ones, extrapolated to no smearing, with no zero-point, thermal or entropy terms and no spin–orbit coupling. They hold for this slab and coverage, and the slab's size wasn't varied for this case.", "These are differences between minima. No barrier was calculated, nor any decomposition of the ligands, and each gas is the one written molecule, though some would condense or form larger ones."], "values": [{"quantity": "energy to take up the last ligand from its acid", "definition": "[the surface with 1 hfac on its Y atom and 1 F fewer] + Hhfac → [the surface with 2 hfac on its Y atom and 2 F fewer] + HF", "eV": {"r²SCAN+rVV10": -0.15, "HSE06-D3(BJ)": 0.03, "rev-vdW-DF2": 0.1, "RPBE": 1.32, "ωB97M-V": -0.19}, "agreement": "The 4 methods with dispersion disagree on the sign, and span 0.29 eV, or 193% of r²SCAN+rVV10's value. RPBE, without dispersion, has the opposite sign to r²SCAN+rVV10."}, {"quantity": "energy for the atom to leave with its ligands", "definition": "[the surface with 2 hfac on its Y atom and 2 F fewer] → [the surface without its Y atom and 3 F] + YF(hfac)₂", "eV": {"r²SCAN+rVV10": 7.33, "HSE06-D3(BJ)": 7.0, "rev-vdW-DF2": 6.2, "RPBE": 2.57, "ωB97M-V": 7.6}, "agreement": "The 4 methods with dispersion agree on the sign, and span 1.40 eV, or 19% of r²SCAN+rVV10's value. RPBE, without dispersion, has the same sign as r²SCAN+rVV10."}, {"quantity": "energy for the atom to leave as its plain halide", "definition": "[the starting surface] → [the surface without its Y atom and 3 F] + YF₃", "eV": {"r²SCAN+rVV10": 8.57, "HSE06-D3(BJ)": 8.31, "rev-vdW-DF2": 7.67, "RPBE": 5.84, "ωB97M-V": 8.84}, "agreement": "The 4 methods with dispersion agree on the sign, and span 1.17 eV, or 14% of r²SCAN+rVV10's value. RPBE, without dispersion, has the same sign as r²SCAN+rVV10."}, {"quantity": "energy of the whole removal from this site", "definition": "[the starting surface] + 2 Hhfac → [the surface without its Y atom and 3 F] + YF(hfac)₂ + 2 HF", "eV": {"r²SCAN+rVV10": 7.17, "HSE06-D3(BJ)": 6.89, "rev-vdW-DF2": 6.46, "RPBE": 4.94, "ωB97M-V": 7.37}, "agreement": "The 4 methods with dispersion agree on the sign, and span 0.91 eV, or 13% of r²SCAN+rVV10's value. RPBE, without dispersion, has the same sign as r²SCAN+rVV10."}], "notes": ["In the search for the surface with 1 hfac on its Y atom and 1 F fewer, the learned potential met a form 0.58 eV below the given one, in which a ligand was no longer bonded to the reacting atom, and which DFT didn't calculate. That form was passed over, so the state may be metastable.", "With 1 hfac, 1 of the surface's own F has gone to a new site, and that state's energy includes this, on which the methods can differ much.", "In the search for the surface with 2 hfac on its Y atom and 2 F fewer, the learned potential met a form 0.97 eV below its own lowest, in which a ligand was no longer bonded to the reacting atom, and which DFT didn't calculate. That form was passed over, so the state may be metastable.", "With 2 hfac, a ligand is mainly bonded to a neighbouring Y atom."], "states": {"about": "All of these are r²SCAN+rVV10's, unless a key names another method. An atom's number is its place in the cell, and a bonded neighbour is any atom within about 1.3 times the sum of the covalent radii. A slab's gap and edges are those of the whole thin slab at its k-points, surface states and underside included, so they aren't the material's own. Where a molecule has no bound empty level, its LUMO is a state of its box. The dipole is the whole cell's, and is positive where its positive end is on top. Numbers differ from state to state. Positions are those of the reacting atom, its ligands and their bonded neighbours, or of the atoms around a vacancy, with the vacuum along +z.", "each": [{"state": "the starting surface", "formula": "Y₄₈O₆₆F₁₂", "bonded_neighbours_Å": {"Y102": "O86 2.19, O85 2.19, O84 2.19, F121 2.33, F123 2.33, F122 2.33"}, "bonds_that_tie_it_to_the_surface_Å": {"Y102": [2.19, 2.19, 2.19, 2.33, 2.33, 2.33]}, "bader_charges_e": {"Y102": 2.26}, "gap_eV": {"r²SCAN+rVV10": 4.25, "HSE06-D3(BJ)": 5.17}, "band_edges_from_the_vacuum_eV": {"r²SCAN+rVV10": {"highest_filled": -6.06, "lowest_empty": -1.8}, "HSE06-D3(BJ)": {"highest_filled": -6.75, "lowest_empty": -1.59}}, "dipole_e_Å": 0.07, "positions_Å": "O84 9.13 14.06 12.33; O85 7.61 10.98 12.33; O86 5.71 13.84 12.33; Y102 7.48 12.96 13.26; F121 7.43 14.99 14.40; F122 9.27 11.99 14.40; F123 5.75 11.90 14.40"}, {"state": "the surface with 1 hfac on its Y atom and 1 F fewer", "formula": "Y₄₈C₅HO₆₈F₁₇", "other_starts_relaxed_by_dft_lie_higher_by_eV": [0.11, 0.25, 0.25, 0.31], "bonded_neighbours_Å": {"Y102": "O85 2.13, O86 2.18, O84 2.18, O138 2.54, F122 2.31, F121 2.33"}, "bonds_that_tie_it_to_the_surface_Å": {"Y102": [2.13, 2.18, 2.18, 2.31, 2.33]}, "ligands'_bonds_to_metal_atoms_Å": ["hfac: O126–Y111 2.37, O138–Y101 2.81, O138–Y102 2.54, O138–Y111 2.56"], "rise_from_its_starting_place_Å": 0.01, "bader_charges_e": {"Y102": 2.23, "O126": -1.24, "O138": -1.3, "sum over the ligands": -0.9}, "gap_eV": {"r²SCAN+rVV10": 1.56, "HSE06-D3(BJ)": 2.6}, "dipole_e_Å": 0.23}, {"state": "the surface with 2 hfac on its Y atom and 2 F fewer", "formula": "Y₄₈C₁₀H₂O₇₀F₂₂", "other_starts_relaxed_by_dft_lie_higher_by_eV": [0.0, 0.0, 0.21, 0.21, 0.21, 0.32], "bonded_neighbours_Å": {"Y102": "O84 2.18, O85 2.18, O86 2.22, O151 2.57, F122 2.30, F121 2.36"}, "bonds_that_tie_it_to_the_surface_Å": {"Y102": [2.18, 2.18, 2.22, 2.3, 2.36]}, "ligands'_bonds_to_metal_atoms_Å": ["hfac: O125–Y102 2.98, O125–Y111 2.36, O137–Y111 2.44", "hfac: O139–Y97 2.83, O139–Y111 2.52, F142–Y97 2.65, F150–Y109 2.66, O151–Y101 2.45, O151–Y102 2.57"], "rise_from_its_starting_place_Å": 0.14, "bader_charges_e": {"Y102": 2.25, "O125": -1.25, "O137": -1.25, "O139": -1.25, "O151": -1.28, "sum over the ligands": -1.81}, "gap_eV": {"r²SCAN+rVV10": 2.19, "HSE06-D3(BJ)": 3.24}, "band_edges_from_the_vacuum_eV": {"r²SCAN+rVV10": {"highest_filled": -6.07, "lowest_empty": -3.88}, "HSE06-D3(BJ)": {"highest_filled": -6.76, "lowest_empty": -3.52}}, "dipole_e_Å": 0.03, "positions_Å": "O84 9.05 14.04 12.37; O85 7.61 11.04 12.35; O86 5.74 13.85 12.35; Y97 7.21 19.20 13.11; Y101 5.65 16.15 13.11; Y102 7.48 12.95 13.39; Y109 3.83 13.12 13.58; Y111 9.50 15.99 13.54; F121 9.33 11.89 14.39; F122 5.74 11.82 14.39; O125 9.07 14.53 15.34; C126 9.54 14.45 16.50; C127 9.09 13.22 17.31; F128 7.98 12.69 16.79; F129 8.83 13.54 18.59; F130 10.04 12.28 17.31; C131 10.46 15.31 17.12; C132 11.03 16.42 16.50; C133 12.25 17.07 17.18; F134 12.48 16.65 18.43; F135 12.17 18.40 17.19; F136 13.34 16.73 16.43; O137 10.75 16.96 15.40; H138 10.80 15.04 18.11; O139 8.04 17.35 15.08; C140 7.25 17.46 16.03; C141 7.24 18.86 16.68; F142 7.32 19.81 15.70; F143 8.31 19.02 17.45; F144 6.15 19.13 17.40; C145 6.39 16.49 16.59; C146 6.09 15.26 16.02; C147 5.06 14.43 16.83; F148 5.65 13.92 17.92; F149 4.03 15.17 17.23; F150 4.57 13.39 16.12; O151 6.52 14.77 14.94; H152 5.82 16.78 17.46"}, {"state": "Hhfac", "formula": "C₅H₂O₂F₆", "bonded_neighbours_Å": {"H1": "O14 1.01"}, "bader_charges_e": {"H1": 0.65, "O14": -1.16}}, {"state": "HF", "formula": "HF", "bonded_neighbours_Å": {"H1": "F2 0.92"}, "bader_charges_e": {"H1": 0.72, "F2": -0.72}}, {"state": "the surface without its Y atom and 3 F", "formula": "Y₄₇O₆₆F₉", "other_starts_relaxed_by_dft_lie_higher_by_eV": [0.17, 0.38, 0.61], "bonded_neighbours_Å": {"O85": "Y109 2.07, Y61 2.15, Y99 2.30", "O84": "Y110 2.07, Y59 2.15, Y100 2.30", "O86": "Y108 2.07, Y60 2.15, Y101 2.31", "F121": "Y109 2.23, Y100 2.24", "F122": "Y108 2.23, Y99 2.24", "F120": "Y110 2.23, Y101 2.24", "Y110": "O84 2.07, O117 2.23, O88 2.24, O92 2.28, F120 2.23", "Y108": "O86 2.07, O119 2.23, O89 2.23, O90 2.28, F122 2.23"}, "gap_eV": {"r²SCAN+rVV10": 3.64, "HSE06-D3(BJ)": 4.48}, "dipole_e_Å": 0.29, "positions_Å": "O84 9.35 14.15 12.23; O85 7.58 10.74 12.23; O86 5.52 13.98 12.23; Y108 4.05 13.18 13.46; Y110 9.39 15.81 13.46; F120 7.50 15.48 14.60; F121 9.66 11.68 14.60; F122 5.29 11.71 14.60"}, {"state": "YF(hfac)₂", "formula": "YC₁₀H₂O₄F₁₃", "bonded_neighbours_Å": {"Y1": "F2 1.98, O17 2.25, O29 2.25, O3 2.25, O15 2.25"}, "bader_charges_e": {"Y1": 2.32, "F2": -0.75, "O3": -1.24, "O15": -1.24, "O17": -1.24, "O29": -1.24}, "homo_lumo_gap_eV": {"r²SCAN+rVV10": 3.34, "HSE06-D3(BJ)": 4.16}, "positions_Å": "Y1 11.51 10.53 7.97; F2 11.53 9.77 6.15; O3 10.96 8.98 9.50; C4 9.95 8.75 10.21; C5 10.09 7.52 11.12; F6 11.13 7.68 11.94; F7 10.31 6.43 10.37; F8 8.99 7.30 11.86; C9 8.77 9.50 10.25; C10 8.60 10.62 9.44; C11 7.28 11.40 9.50; F12 7.52 12.66 9.87; F13 6.41 10.87 10.37; F14 6.70 11.42 8.30; O15 9.43 11.09 8.62; H16 7.97 9.19 10.91; O17 13.58 10.60 8.85; C18 14.40 11.52 9.10; C19 15.72 11.03 9.71; F20 16.58 12.02 9.96; F21 15.47 10.40 10.87; F22 16.31 10.15 8.89; C23 14.23 12.89 8.87; C24 13.06 13.38 8.30; C25 12.92 14.89 8.05; F26 12.73 15.12 6.75; F27 14.00 15.58 8.44; F28 11.86 15.36 8.72; O29 12.05 12.71 7.95; H30 15.02 13.57 9.12"}, {"state": "YF₃", "formula": "YF₃", "bonded_neighbours_Å": {"Y1": "F2 1.99, F4 1.99, F3 1.99"}, "bader_charges_e": {"Y1": 2.32, "F4": -0.77}}]}, "run_times": ["r²SCAN+rVV10 relaxation in our DFT code, with the learned potential PET-MAD choosing the steps, 19 runs (122 to 152 atoms): 54 to 425 s each on 16 vCPUs (AMD EPYC, AMD EPYC 9755, Intel Xeon).", "r²SCAN+rVV10 single point in our DFT code, with a search for lower electronic states, 19 runs (122 to 152 atoms): 121 to 748 s each on 16 vCPUs (AMD EPYC, AMD EPYC 9755, Intel Xeon).", "search for low forms with the learned potential PET-MAD and D3(BJ), 7 runs (122 to 152 atoms): 1,302 to 6,560 s each on 16 vCPUs (AMD EPYC, Intel Xeon).", "search for low forms with the learned potential PET-MAD and D3(BJ) (126 atoms): 2,419 s on 32 vCPUs (AMD EPYC).", "rev-vdW-DF2 single point in our DFT code, with a search for lower electronic states, 4 runs (122 to 152 atoms): 57 to 390 s each on 16 vCPUs (AMD EPYC, AMD EPYC 9755, Intel Xeon).", "RPBE single point in our DFT code, with a search for lower electronic states, 4 runs (122 to 152 atoms): 89 to 149 s each on 16 vCPUs (AMD EPYC, AMD EPYC 9755, Intel Xeon).", "HSE06-D3(BJ) single point in our DFT code, with a search for lower electronic states (126 atoms): 28 s on one H200.", "ωB97M-V single point in our DFT code, with a search for lower electronic states (126 atoms): 46 s on one H200.", "HSE06-D3(BJ) single point in our DFT code, with a search for lower electronic states, 2 runs (122 to 139 atoms): 22 to 27 s each on one H100.", "ωB97M-V single point in our DFT code, with a search for lower electronic states, 2 runs (122 to 139 atoms): 58 to 66 s each on one H100.", "HSE06-D3(BJ) single point in our DFT code, with a search for lower electronic states (152 atoms): 1,328 s on 16 vCPUs (AMD EPYC).", "a run of our DFT code that needed more memory (152 atoms): 909 s on 16 vCPUs (AMD EPYC).", "ωB97M-V single point in our DFT code, with a search for lower electronic states (152 atoms): 4,542 s on 32 vCPUs (AMD EPYC 9755).", "search for a molecule's low forms with the learned potential OrbMol-v2, 4 runs (2 to 30 atoms): 13 to 215 s each on 8 vCPUs (AMD EPYC, Intel Xeon).", "r²SCAN+rVV10 relaxation of a molecule in our DFT code, with the learned potential OrbMol-v2 choosing the steps, 4 runs (2 to 30 atoms): 12 to 102 s each on 16 vCPUs (AMD EPYC).", "r²SCAN+rVV10 single point of a molecule in our DFT code, with a search for lower electronic states, 2 runs (15 to 30 atoms): 29 to 136 s each on 16 vCPUs (AMD EPYC).", "rev-vdW-DF2 single point of a molecule in our DFT code, with a search for lower electronic states, 2 runs (15 to 30 atoms): 20 to 46 s each on 16 vCPUs (AMD EPYC).", "RPBE single point of a molecule in our DFT code, with a search for lower electronic states, 2 runs (15 to 30 atoms): 13 to 66 s each on 16 vCPUs (AMD EPYC, Intel Xeon).", "HSE06-D3(BJ) single point of a molecule in our DFT code, with a search for lower electronic states, 2 runs (15 to 30 atoms): 13 to 19 s each on one H200.", "ωB97M-V single point of a molecule in our DFT code, with a search for lower electronic states, 2 runs (15 to 30 atoms): 22 to 37 s each on one H200.", "r²SCAN+rVV10 single point of a molecule in our DFT code, with a search for lower electronic states, 2 runs (2 to 4 atoms): 32 to 41 s each on 8 vCPUs (AMD EPYC).", "rev-vdW-DF2 single point of a molecule in our DFT code, with a search for lower electronic states, 2 runs (2 to 4 atoms): 18 to 20 s each on 8 vCPUs (AMD EPYC).", "RPBE single point of a molecule in our DFT code, with a search for lower electronic states, 2 runs (2 to 4 atoms): 9 to 12 s each on 8 vCPUs (AMD EPYC).", "HSE06-D3(BJ) single point of a molecule in our DFT code, with a search for lower electronic states, 2 runs (2 to 4 atoms): 19 to 25 s each on 8 vCPUs (AMD EPYC).", "ωB97M-V single point of a molecule in our DFT code, with a search for lower electronic states, 2 runs (2 to 4 atoms): 66 to 103 s each on 8 vCPUs (AMD EPYC)."]}